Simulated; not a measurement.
{"formula": "K4Nb6O17", "space_group": "Pnma", "property": "the optical frequencies, with the atoms that move in each", "method": {"name": "lattice dynamics at Γ, starting from the crystal as relaxed in r²SCAN+D3", "program": "our DFT code", "run_in": "r²SCAN+D3", "as_run": ["Our DFT code calculated the vibrations at Γ by perturbation theory in r²SCAN+D3, for the relaxed crystal."], "in_general": "The harmonic frequencies at the zone centre of the primitive cell are calculated in the ground state's own method and magnetic order, for a metal or an insulator. They leave out the longitudinal shift, anharmonicity and the rest of the zone, so they can't show that a crystal is stable. Against 15 or more crystals' measurements, r²SCAN's and HSE06's highest frequency was typically 2 or 3% off, more if soft. Our DFT code gives the force constants, or VASP the forces on displaced atoms, from which our own scripts take them. The scripts impose the crystal's symmetry and the acoustic sum rule, and find the modes."}, "notes": ["Our DFT code calculated the vibrations at Γ by perturbation theory in r²SCAN+D3, for the relaxed crystal."], "caution": "Some of these results are doubtful; see the notes after them.", "structure": {"cell": {"a": 32.754, "b": 7.813, "c": 6.473}, "sites": [["K", "4c", 0.0201, 0.25, 0.2167], ["K", "4c", 0.0847, 0.25, 0.6648], ["K", "4c", 0.2172, 0.25, 0.3558], ["K", "4c", 0.2805, 0.25, 0.8522], ["Nb", "4c", 0.4052, 0.25, 0.3614], ["Nb", "4c", 0.4522, 0.25, 0.8183], ["Nb", "8d", 0.1258, 0.0068, 0.2385], ["Nb", "8d", 0.1754, 0.0022, 0.7956], ["O", "4c", 0.0049, 0.25, 0.6246], ["O", "4c", 0.1197, 0.25, 0.2144], ["O", "4c", 0.1702, 0.25, 0.7783], ["O", "4c", 0.342, 0.25, 0.2853], ["O", "4c", 0.3806, 0.25, 0.699], ["O", "4c", 0.43, 0.25, 0.1094], ["O", "4c", 0.4553, 0.25, 0.5141], ["O", "8d", 0.0675, 0.5117, 0.3101], ["O", "8d", 0.1086, 0.512, 0.9132], ["O", "8d", 0.1489, 0.0041, 0.4993], ["O", "8d", 0.1799, 0.5027, 0.0945], ["O", "8d", 0.2265, 0.5245, 0.7101]], "relaxed_in": "r²SCAN+D3", "starting_structure": "a measured one from the Crystallography Open Database"}, "values": {"lowest_optical_vibration_at_Γ_in_cm⁻¹": 17, "highest_vibration_at_Γ_without_the_longitudinal_shift_in_cm⁻¹": 926}, "notes_on_the_results": {"notes": ["Optical vibrations at Γ in cm⁻¹, each with the element that has the largest share of its kinetic energy: 17 (58% Nb), 21 (59% Nb), 22 (60% Nb), 23 (59% Nb), 31 (62% Nb), 31 (64% Nb), 42 (58% Nb), 45 (60% Nb), 61 (54% Nb), 71 (62% Nb), 71 (67% Nb), 71 (68% Nb), 72 (68% Nb), 73 (75% K), 73 (68% K), 74 (57% K), 76 (96% K), 77 (92% K), 77 (76% K), 80 (75% K), 81 (73% K), 83 (58% K), 83 (65% K), 85 (76% Nb), 85 (76% Nb), 85 (68% Nb), 86 (68% Nb), 89 (78% K), 89 (50% K), 90 (45% K), 93 (51% K), 94 (71% K), 97 (66% K), 98 (58% K), 98 (62% K), 99 (51% K), 99 (67% K), 100 (90% K), 101 (60% K), 101 (67% Nb), 101 (52% Nb), 102 (89% K), 102 (54% K), 102 (56% K), 102 (70% K), 106 (80% K), 106 (88% K), 107 (71% K), 107 (80% K), 110 (36% K), 111 (43% K), 112 (75% K), 113 (75% K), 114 (49% K), 114 (80% K), 115 (57% O), 116 (77% K), 116 (79% K), 116 (45% O), 117 (63% K), 117 (47% O), 117 (74% K), 119 (56% O), 123 (72% K), 123 (74% K), 124 (55% K), 126 (45% K), 127 (76% K), 128 (75% K), 134 (71% K), 136 (56% Nb), 137 (56% Nb), 138 (50% Nb), 138 (50% Nb), 142 (48% K), 143 (44% K), 144 (51% K), 144 (46% K), 148 (69% K), 148 (43% O), 148 (62% O), 150 (73% O), 151 (45% O), 154 (56% O), 154 (49% O), 160 (72% O), 161 (75% O), 162 (67% O), 162 (56% O), 163 (67% O), 164 (54% O), 165 (42% O), 165 (37% O), 171 (52% K), 172 (37% O), 173 (53% O), 175 (74% O), 175 (62% O), 176 (66% O), 176 (77% O), 178 (41% O), 186 (78% O), 186 (67% O), 187 (63% O), 189 (71% O), 191 (70% O), 192 (62% O), 192 (74% O), 193 (61% O), 194 (77% O), 194 (59% O), 195 (80% O), 195 (76% O), 200 (79% O), 204 (69% O), 206 (82% O), 206 (82% O), 209 (55% O), 209 (55% O), 213 (52% O), 214 (52% O), 215 (56% Nb), 215 (60% O), 215 (63% O), 217 (54% O), 218 (57% O), 219 (54% O), 220 (50% Nb), 221 (70% Nb), 221 (50% Nb), 221 (65% Nb), 222 (62% Nb), 222 (50% O), 222 (47% Nb), 225 (71% O), 226 (69% O), 229 (72% O), 230 (89% O), 230 (88% O), 234 (88% O), 235 (86% O), 243 (83% O), 244 (74% O), 247 (62% O), 247 (70% O), 248 (70% O), 248 (80% O), 249 (58% O), 249 (76% O), 251 (60% O), 254 (54% O), 258 (87% O), 259 (86% O), 268 (66% O), 269 (64% O), 269 (61% O), 269 (55% O), 269 (65% O), 269 (76% O), 269 (68% O), 270 (56% O), 270 (73% O), 270 (59% O), 272 (79% O), 272 (78% O), 278 (87% O), 278 (86% O), 278 (86% O), 278 (87% O), 288 (77% O), 288 (79% O), 289 (77% O), 289 (79% O), 295 (76% O), 296 (74% O), 297 (74% O), 297 (79% O), 304 (68% O), 305 (73% O), 305 (68% O), 306 (71% O), 312 (83% O), 313 (85% O), 313 (86% O), 314 (87% O), 316 (94% O), 317 (94% O), 317 (94% O), 318 (93% O), 318 (79% O), 319 (79% O), 320 (74% O), 320 (75% O), 335 (74% O), 336 (74% O), 336 (73% O), 336 (73% O), 349 (89% O), 349 (87% O), 349 (87% O), 349 (89% O), 369 (64% O), 370 (64% O), 375 (70% O), 375 (67% O), 376 (97% O), 377 (97% O), 378 (98% O), 379 (98% O), 384 (59% Nb), 385 (52% Nb), 385 (52% Nb), 385 (53% Nb), 397 (73% O), 400 (65% O), 400 (65% O), 401 (66% O), 402 (90% O), 403 (90% O), 403 (90% O), 404 (90% O), 428 (80% O), 428 (80% O), 429 (77% O), 429 (80% O), 451 (96% O), 451 (96% O), 452 (96% O), 452 (96% O), 457 (90% O), 458 (89% O), 458 (90% O), 459 (88% O), 467 (83% O), 472 (89% O), 473 (89% O), 473 (90% O), 504 (80% O), 504 (80% O), 507 (80% O), 507 (80% O), 511 (93% O), 511 (93% O), 512 (93% O), 512 (93% O), 528 (90% O), 533 (93% O), 533 (94% O), 533 (94% O), 534 (94% O), 534 (92% O), 535 (91% O), 539 (95% O), 540 (92% O), 542 (94% O), 546 (90% O), 546 (90% O), 555 (91% O), 556 (91% O), 558 (92% O), 559 (91% O), 566 (86% O), 567 (87% O), 567 (87% O), 567 (87% O), 570 (89% O), 577 (89% O), 578 (89% O), 578 (90% O), 578 (90% O), 584 (87% O), 585 (86% O), 586 (85% O), 592 (90% O), 592 (89% O), 598 (90% O), 598 (89% O), 612 (93% O), 612 (93% O), 613 (92% O), 613 (92% O), 643 (90% O), 643 (89% O), 644 (89% O), 644 (89% O), 649 (87% O), 650 (87% O), 650 (87% O), 651 (87% O), 701 (92% O), 732 (92% O), 732 (92% O), 735 (94% O), 777 (88% O), 777 (88% O), 801 (88% O), 801 (88% O), 819 (94% O), 836 (94% O), 836 (94% O), 837 (95% O), 864 (91% O), 879 (85% O), 879 (84% O), 886 (94% O), 886 (94% O), 887 (86% O), 887 (85% O), 889 (94% O), 889 (94% O), 896 (99% O), 896 (99% O), 896 (99% O), 896 (99% O), 909 (85% O), 911 (91% O), 911 (94% O), 914 (95% O), 914 (95% O), 921 (88% O), 926 (85% O). In a polar crystal these are the transverse frequencies.", "The lowest frequency is too near zero to tell whether the crystal would distort, since for such a vibration a real one under 20 cm⁻¹ can't be told from an imaginary one.", "Each element's frequency in cm⁻¹, if one of its atoms moved in every primitive cell, all in step, with the other atoms held, as a root mean square over sites and directions: K 125, Nb 310 and O 482. The root mean square of all the frequencies at Γ, with the three acoustic ones as zero, is 412 cm⁻¹."], "on_the_method": {"caveats": ["The lowest frequency is too near zero to tell whether the crystal would distort, since for such a vibration a real one under 20 cm⁻¹ can't be told from an imaginary one."]}}, "run_times": {"this_calculation": ["Our DFT code, r²SCAN+D3 DFPT Γ-point phonons with their ground state (108 atoms, 12 k-points): 93 min on 16 vCPUs (Intel Xeon)."]}}